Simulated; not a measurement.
{"formula": "LaCuAlGe2", "space_group": "I-4m2", "property": "orbital make-up of the electronic states", "method": {"name": "r²SCAN, with Löwdin's projections of the states", "program": "our DFT code", "known_error": "In our tests on 61 crystals, our DFT code and VASP agreed within 0.05 eV on a centre and 1 point on a share nine times in ten, but another choice of orbitals often changes a share by 10 to 60% of itself, and typically moves a centre by 0.1 eV, or by 0.3 for an early metal's d and 0.7 for a metal's p."}, "notes": ["Our DFT code projects the states on free atoms' orbitals, made orthogonal by Löwdin's method, and our own script averages over energy, so counts and shares are approximate.", "A shell's centre is the mean energy of the middle 80% of its filled states, over all its element's atoms, and its marks are the means around their 10% and 90% points. Its count includes its share of the bonds, so a formally empty shell has one too.", "Energies are from the Fermi level, and states are counted down to −12 eV, or −17 for La 5d, Al 3p, Ge 4s and Ge 4p. A shell may have gaps between its marks, so its centre is a mean and needn't be a level. Weight in a distant band can pull a mark far out, and the centre too.", "Densities of states are of both spins, and are converged to about 5%, except beside narrow peaks and in dips. Those at the Fermi level are averaged over about 0.1 eV, so beside a steep edge they take in its tail.", "The rest of the states lies in shells that aren't named, such as most elements' outer s, or in no orbital, as between the atoms. Most metals' empty p shells aren't projected on, so their neighbours' counts and shares take in part of that weight.", "The d shell of La is wide enough to take in part of the neighbours' states, so its weight in the filled states and at the Fermi level can be too high.", "The f shell of La is empty in the free atom, so its count is mixed in from other states, and its weight in the filled states and at the Fermi level depends much on the projection."], "structure": {"cell": {"a": 4.123, "c": 11.381}, "sites": [["La", "2a", 0, 0, 0], ["Cu", "2c", 0, 0.5, 0.25], ["Al", "2d", 0, 0.5, 0.75], ["Ge", "4e", 0, 0, 0.3802]], "relaxed_in": "r²SCAN", "starting_structure": "a calculated one from the Alexandria database"}, "values": {"filled_shells": {"La 5d": {"electrons_per_atom": 2.2, "centre_eV": -2.75, "lower_mark_eV": -8.3, "upper_mark_eV": -0.4}, "La 4f": {"electrons_per_atom": 0.2, "centre_eV": -1.62, "lower_mark_eV": -5.3, "upper_mark_eV": -0.2}, "Cu 3d": {"electrons_per_atom": 9.7, "centre_eV": -3.43, "lower_mark_eV": -4.2, "upper_mark_eV": -2.3}, "Al 3p": {"electrons_per_atom": 2.0, "centre_eV": -4.76, "lower_mark_eV": -9.9, "upper_mark_eV": -1.3}, "Ge 4s": {"electrons_per_atom": 1.3, "centre_eV": -8.93, "lower_mark_eV": -10.8, "upper_mark_eV": -2.8}, "Ge 4p": {"electrons_per_atom": 3.0, "centre_eV": -3.38, "lower_mark_eV": -6.4, "upper_mark_eV": -0.9}}, "states_at_the_fermi_level_per_eV_per_atom": 0.39, "mean_states_per_eV_per_atom_in_ranges_from_the_fermi_level": {"−1.5 to 0 eV": 0.35, "−0.3 to 0 eV": 0.4, "0 to 0.3 eV": 0.32, "0 to 1.5 eV": 0.38}, "shares_at_the_fermi_level_percent": {"Ge 4p": 36, "La 5d": 29, "Cu 3d": 8, "La 4f": 7, "Al 3p": 6, "Ge 4s": 6, "the rest": 7}, "states_at_the_fermi_level_per_eV_per_atom_of_its_element": {"La 5d": 0.58, "La 4f": 0.14, "Cu 3d": 0.16, "Al 3p": 0.13, "Ge 4s": 0.056, "Ge 4p": 0.35}}, "ground_state": {"method": "r²SCAN", "program": "our DFT code", "energy_above_hull_meV_per_atom": 54, "magnetic_order": "none"}, "notes_on_the_results": {"notes": ["Within 1.5 eV of the Fermi level the density of states, per eV and atom and averaged over about 0.1 eV, is highest (0.75) at the upper end of that range. Within 1.5 eV of the Fermi level it is lowest (0.23) at +0.30 eV."]}, "run_times": {"this_property": ["Our DFT code, r²SCAN single point with density of states (5 atoms, 9×9×9 k-mesh, 17×17×17 k-mesh for the density of states): 64 s on 4 vCPUs (AMD EPYC)."]}}